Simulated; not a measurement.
{"series": "Core levels after adsorption of WF6 on bare HfO₂", "what_changes": "its form and face", "about": "These values are gathered from the members' own records, and the series may have further members that aren't given here. A pair of members is compared in the methods that have both. The methods disagree on it if two put it in opposite orders, each by more than any stated margin, and it's otherwise too close to tell if one is within that margin. Signs are counted likewise. A percentage is null where the mean size is within the margin. Agreement between methods doesn't show that they're right.", "quantities": [{"quantity": "W 4f7/2 binding energy from the clean face's vacuum level, in eV", "methods_and_checks": ["Plane-wave PAW DFT in VASP 6.6.1, as the difference of total energies with and without a core hole, corrected on a surface for the hole's periodic images. Each functional takes the same structure, which r²SCAN+rVV10 in our DFT code relaxed, mostly from a learned potential's proposal. Each element's binding energies are tied to one measured line, so the functionals' agreement on their size shows little, and it's their changes between members that test them. The runs have a frozen core, and on our test molecules r²SCAN's 2p shifts of Al, Si, P and S were on average 6 to 7% larger than all-electron PySCF's, by up to 0.6 eV, and some metals' were off by as large a share or more. A small shift whose initial- and final-state parts nearly cancel can be off by a larger one. A member with unlike atoms of an element gives the sort that its note names. Unless the quantity names an element, that atom can be of another element from one member to the next, as the one that binds comes first. Outside metals each face has its own zero, its vacuum level, so a change of binding energy between faces includes that of their potentials, and spectra wouldn't show it as it stands. Members can differ in their site and coverage, and their own records have the known errors."], "members": [{"member": "bare monoclinic HfO₂(-111)", "note": "4f7/2 of W in WF6, bonded to 6 F, and to O of the surface; its own record has a doubt; its sort is unchecked against measurements. Its energy was slow to settle, probably as electrons drifted into a level that the hole pulls down, so every functional's value may include some or all of that transfer.", "r²SCAN": 42.56, "HSE06": 43.12, "PBEsol": 41.98}, {"member": "bare monoclinic HfO₂(001)", "note": "4f7/2 of W in WF6, bonded to 6 F, and to O of the surface; its own record has a doubt; its sort is unchecked against measurements. Its energy was slow to settle, probably as electrons drifted into a level that the hole pulls down, so every functional's value may include some or all of that transfer.", "r²SCAN": 43.26, "HSE06": 43.85, "PBEsol": 42.71}], "agreement": {"margin": 0.1, "all methods": {"on_each_member's_sign": {"agree": 2, "disagree": 0}, "on_each_pair's_order": {"agree": 1, "disagree": 0}}, "HSE06 against r²SCAN": {"on_each_member's_sign": {"agree": 2, "disagree": 0}, "on_each_pair's_order": {"agree": 1, "disagree": 0}, "mean_difference": 0.575, "mean_absolute_difference_as_percent_of_the_mean_size": 1.3, "mean_absolute_difference_in_changes_between_members_as_percent_of_their_mean_size": 4.3}, "PBEsol against r²SCAN": {"on_each_member's_sign": {"agree": 2, "disagree": 0}, "on_each_pair's_order": {"agree": 1, "disagree": 0}, "mean_difference": -0.565, "mean_absolute_difference_as_percent_of_the_mean_size": 1.3, "mean_absolute_difference_in_changes_between_members_as_percent_of_their_mean_size": 4.3}}}, {"quantity": "shift from free WF6's W bonded to 6 F, in eV", "methods_and_checks": ["Plane-wave PAW DFT in VASP 6.6.1, as the difference of total energies with and without a core hole, corrected on a surface for the hole's periodic images. Each functional takes the same structure, which r²SCAN+rVV10 in our DFT code relaxed, mostly from a learned potential's proposal. Each element's binding energies are tied to one measured line, so the functionals' agreement on their size shows little, and it's their changes between members that test them. The runs have a frozen core, and on our test molecules r²SCAN's 2p shifts of Al, Si, P and S were on average 6 to 7% larger than all-electron PySCF's, by up to 0.6 eV, and some metals' were off by as large a share or more. A small shift whose initial- and final-state parts nearly cancel can be off by a larger one. A member with unlike atoms of an element gives the sort that its note names. Unless the quantity names an element, that atom can be of another element from one member to the next, as the one that binds comes first. Outside metals each face has its own zero, its vacuum level, so a change of binding energy between faces includes that of their potentials, and spectra wouldn't show it as it stands. Members can differ in their site and coverage, and their own records have the known errors."], "members": [{"member": "bare monoclinic HfO₂(-111)", "note": "4f7/2 of W in WF6, bonded to 6 F, and to O of the surface; counted from free WF6's W bonded to 6 F; its own record has a doubt; its sort is unchecked against measurements. Its energy was slow to settle, probably as electrons drifted into a level that the hole pulls down, so every functional's value may include some or all of that transfer.", "r²SCAN": -3.31, "HSE06": -3.33, "PBEsol": -3.2}, {"member": "bare monoclinic HfO₂(001)", "note": "4f7/2 of W in WF6, bonded to 6 F, and to O of the surface; counted from free WF6's W bonded to 6 F; its own record has a doubt; its sort is unchecked against measurements. Its energy was slow to settle, probably as electrons drifted into a level that the hole pulls down, so every functional's value may include some or all of that transfer.", "r²SCAN": -2.61, "HSE06": -2.59, "PBEsol": -2.47}], "agreement": {"margin": 0.1, "all methods": {"on_each_member's_sign": {"agree": 2, "disagree": 0}, "on_each_pair's_order": {"agree": 1, "disagree": 0}}, "HSE06 against r²SCAN": {"on_each_member's_sign": {"agree": 2, "disagree": 0}, "on_each_pair's_order": {"agree": 1, "disagree": 0}, "mean_difference": 0.0, "mean_absolute_difference_as_percent_of_the_mean_size": 0.7, "mean_absolute_difference_in_changes_between_members_as_percent_of_their_mean_size": 5.7}, "PBEsol against r²SCAN": {"on_each_member's_sign": {"agree": 2, "disagree": 0}, "on_each_pair's_order": {"agree": 1, "disagree": 0}, "mean_difference": 0.125, "mean_absolute_difference_as_percent_of_the_mean_size": 4.2, "mean_absolute_difference_in_changes_between_members_as_percent_of_their_mean_size": 4.3}}}, {"quantity": "F 1s binding energy from the clean face's vacuum level, in eV", "methods_and_checks": ["Plane-wave PAW DFT in VASP 6.6.1, as the difference of total energies with and without a core hole, corrected on a surface for the hole's periodic images. Each functional takes the same structure, which r²SCAN+rVV10 in our DFT code relaxed, mostly from a learned potential's proposal. Each element's binding energies are tied to one measured line, so the functionals' agreement on their size shows little, and it's their changes between members that test them. The runs have a frozen core, and on our test molecules r²SCAN's 2p shifts of Al, Si, P and S were on average 6 to 7% larger than all-electron PySCF's, by up to 0.6 eV, and some metals' were off by as large a share or more. A small shift whose initial- and final-state parts nearly cancel can be off by a larger one. A member with unlike atoms of an element gives the sort that its note names. Unless the quantity names an element, that atom can be of another element from one member to the next, as the one that binds comes first. Outside metals each face has its own zero, its vacuum level, so a change of binding energy between faces includes that of their potentials, and spectra wouldn't show it as it stands. Members can differ in their site and coverage, and their own records have the known errors."], "members": [{"member": "bare monoclinic HfO₂(-111)", "note": "1s of F in WF6, bonded to W, and to Hf of the surface; its sort is unchecked against measurements", "r²SCAN": 690.26, "HSE06": 690.22, "PBEsol": 690.22}, {"member": "bare monoclinic HfO₂(001)", "note": "1s of F in WF6, bonded to W, and to 2 Hf of the surface; its sort is unchecked against measurements", "r²SCAN": 691.98, "HSE06": 691.97, "PBEsol": 691.88}], "agreement": {"margin": 0.1, "all methods": {"on_each_member's_sign": {"agree": 2, "disagree": 0}, "on_each_pair's_order": {"agree": 1, "disagree": 0}}, "HSE06 against r²SCAN": {"on_each_member's_sign": {"agree": 2, "disagree": 0}, "on_each_pair's_order": {"agree": 1, "disagree": 0}, "mean_difference": -0.025, "mean_absolute_difference_as_percent_of_the_mean_size": 0.0, "mean_absolute_difference_in_changes_between_members_as_percent_of_their_mean_size": 1.7}, "PBEsol against r²SCAN": {"on_each_member's_sign": {"agree": 2, "disagree": 0}, "on_each_pair's_order": {"agree": 1, "disagree": 0}, "mean_difference": -0.07, "mean_absolute_difference_as_percent_of_the_mean_size": 0.0, "mean_absolute_difference_in_changes_between_members_as_percent_of_their_mean_size": 3.5}}}, {"quantity": "shift from free WF6's F bonded to W, in eV", "methods_and_checks": ["Plane-wave PAW DFT in VASP 6.6.1, as the difference of total energies with and without a core hole, corrected on a surface for the hole's periodic images. Each functional takes the same structure, which r²SCAN+rVV10 in our DFT code relaxed, mostly from a learned potential's proposal. Each element's binding energies are tied to one measured line, so the functionals' agreement on their size shows little, and it's their changes between members that test them. The runs have a frozen core, and on our test molecules r²SCAN's 2p shifts of Al, Si, P and S were on average 6 to 7% larger than all-electron PySCF's, by up to 0.6 eV, and some metals' were off by as large a share or more. A small shift whose initial- and final-state parts nearly cancel can be off by a larger one. A member with unlike atoms of an element gives the sort that its note names. Unless the quantity names an element, that atom can be of another element from one member to the next, as the one that binds comes first. Outside metals each face has its own zero, its vacuum level, so a change of binding energy between faces includes that of their potentials, and spectra wouldn't show it as it stands. Members can differ in their site and coverage, and their own records have the known errors."], "members": [{"member": "bare monoclinic HfO₂(-111)", "note": "1s of F in WF6, bonded to W, and to Hf of the surface; counted from free WF6's F bonded to W; its sort is unchecked against measurements", "r²SCAN": -3.14, "HSE06": -3.23, "PBEsol": -3.12}, {"member": "bare monoclinic HfO₂(001)", "note": "1s of F in WF6, bonded to W, and to 2 Hf of the surface; counted from free WF6's F bonded to W; its sort is unchecked against measurements", "r²SCAN": -1.42, "HSE06": -1.48, "PBEsol": -1.46}], "agreement": {"margin": 0.1, "all methods": {"on_each_member's_sign": {"agree": 2, "disagree": 0}, "on_each_pair's_order": {"agree": 1, "disagree": 0}}, "HSE06 against r²SCAN": {"on_each_member's_sign": {"agree": 2, "disagree": 0}, "on_each_pair's_order": {"agree": 1, "disagree": 0}, "mean_difference": -0.075, "mean_absolute_difference_as_percent_of_the_mean_size": 3.3, "mean_absolute_difference_in_changes_between_members_as_percent_of_their_mean_size": 1.7}, "PBEsol against r²SCAN": {"on_each_member's_sign": {"agree": 2, "disagree": 0}, "on_each_pair's_order": {"agree": 1, "disagree": 0}, "mean_difference": -0.01, "mean_absolute_difference_as_percent_of_the_mean_size": 1.3, "mean_absolute_difference_in_changes_between_members_as_percent_of_their_mean_size": 3.5}}}, {"quantity": "shift from the substrate's own line, of a surface atom that the species has changed, in eV", "methods_and_checks": ["Plane-wave PAW DFT in VASP 6.6.1, as the difference of total energies with and without a core hole, corrected on a surface for the hole's periodic images. Each functional takes the same structure, which r²SCAN+rVV10 in our DFT code relaxed, mostly from a learned potential's proposal. Each element's binding energies are tied to one measured line, so the functionals' agreement on their size shows little, and it's their changes between members that test them. The runs have a frozen core, and on our test molecules r²SCAN's 2p shifts of Al, Si, P and S were on average 6 to 7% larger than all-electron PySCF's, by up to 0.6 eV, and some metals' were off by as large a share or more. A small shift whose initial- and final-state parts nearly cancel can be off by a larger one. A member with unlike atoms of an element gives the sort that its note names. Unless the quantity names an element, that atom can be of another element from one member to the next, as the one that binds comes first. Outside metals each face has its own zero, its vacuum level, so a change of binding energy between faces includes that of their potentials, and spectra wouldn't show it as it stands. Members can differ in their site and coverage, and their own records have the known errors."], "members": [{"member": "bare monoclinic HfO₂(-111)", "note": "4f7/2 of surface Hf bonded to 6 O, and to F of the species; its sort is unchecked against measurements", "r²SCAN": 0.16, "HSE06": 0.18, "PBEsol": 0.14}, {"member": "bare monoclinic HfO₂(001)", "note": "4f7/2 of surface Hf bonded to 5 O, and to 2 F of the species; its sort is unchecked against measurements", "r²SCAN": 0.27, "HSE06": 0.3, "PBEsol": 0.26}], "agreement": {"margin": 0.1, "all methods": {"on_each_member's_sign": {"agree": 2, "disagree": 0}, "on_each_pair's_order": {"agree": 1, "disagree": 0}}, "HSE06 against r²SCAN": {"on_each_member's_sign": {"agree": 2, "disagree": 0}, "on_each_pair's_order": {"agree": 1, "disagree": 0}, "mean_difference": 0.025, "mean_absolute_difference_as_percent_of_the_mean_size": 11.6, "mean_absolute_difference_in_changes_between_members_as_percent_of_their_mean_size": 9.1}, "PBEsol against r²SCAN": {"on_each_member's_sign": {"agree": 2, "disagree": 0}, "on_each_pair's_order": {"agree": 1, "disagree": 0}, "mean_difference": -0.015, "mean_absolute_difference_as_percent_of_the_mean_size": 7.0, "mean_absolute_difference_in_changes_between_members_as_percent_of_their_mean_size": 9.1}}}]}